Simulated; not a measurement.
{"material": "amorphous Si₀.₆Ca₀.₄O₁.₆ on Si₃Ge", "family": "amorphous insulators on silicon, germanium and other cubic channels", "design": {"channel": "Si3Ge", "host": "Si", "guest": "Ca", "share": 0.4, "nitrogen": 0}, "what": "one periodic stack of amorphous Si₀.₆Ca₀.₄O₁.₆ and Si₃Ge(001), with two interfaces", "formula": "Ca20Ge24O96Si94", "method": "A stack is periodic, with two abrupt interfaces on Si₃Ge(001), and has no native oxide, interlayer, hydrogen or fixed charge. The insulator has just enough extra anions to take the electrons of the faces' cut bonds. The channel is an unstrained, ordered cell of eight atoms, and not a random alloy. The insulator was melted and quenched between the faces by the learned potential PET-MAD, with every mass set to 25 u, under restraints that keep the channel whole, its back bonds free of anions, the anions apart and the film unpolarised. Then r²SCAN relaxed it for up to about eight steps at one k-point, with the channel's inner planes held, and lined up the two sides by the potentials at their atoms. The insulator's edges are medians over 6 cells of the glass alone, which PET-MAD quenched and r²SCAN relaxed. They are from PBE0 with 1/ε∞ of exact exchange, in one snapshot of PET-MAD's zero-point and 300 K vibrations. The channel's edges are HSE06's at r²SCAN's lattice, with the valence edge raised as spin–orbit coupling raises r²SCAN's. The code is our DFT code, but for the channel's lattice and spin–orbit shift and the glass's ε∞, which are VASP's.", "check_against_measurements": {"summary": "This method failed its check, against internal photoemission from one group on 12 channels and photoemission from seven groups on silicon. Between channels, a change in the insulator's conduction edge over the channel's valence edge was 0.68 eV off (root mean square), where 0.5 was allowed and predicting no change gives 0.70. A change of insulator was 0.69 eV off for electrons, against 0.64, and 0.87 for holes, against 0.92. Without silica, both were about twice as far off as predicting no change. Against internal photoemission, the conduction edges of insulators other than silica lay 0.5 eV too low on silicon, on average, and 0.5 eV too high on germanium. Barriers for holes were 0.7 eV too high on average, and Al₂O₃'s and HfO₂'s on silicon 0.9 to 2.3 eV too high. Nine of the alloy channels weren't compared, SiGe among them. The channel's gap, which the barrier for electrons subtracts, is unchecked, as are the density, the permittivity and the bonds.", "properties": {}}, "caveats": ["The potential feels no long-range field, and it sets where the ions near the interface end up, and so the interface's dipole. Melting eight pairs again in r²SCAN moved their mean barriers by up to 0.7 eV, and the standard errors leave that out.", "A stack has a gap if r²SCAN gives it over 0.3 eV at its one k-point. The others are averaged in, and the mean is unsound if they are the majority.", "By our own rule, a cell is partly crystallised if its cations' strongest Bragg peak is over half a perfect crystal's. Glassy ones have 0.15 to 0.4 of it, and some lie between.", "The hybrid's gaps of these glasses can miss those of real films by about 2 eV either way. Silica's is 9.9 eV against a measured 8.9 (Afanas'ev and Stesmans, 2000)."], "against_photoemission": "This very pair wasn't compared. In the check's Si₀.₆Hf₀.₄O₂ on Si, the insulator's conduction edge over the channel's valence edge is 0.28 eV above one group's measured value, and the barrier for holes is 1.22 eV above one group's measured value. In the check's SiO₂ on Si, the insulator's conduction edge over the channel's valence edge is 0.11 eV below the median of 3 series of measurements (whose values span 0.2 eV), and the barrier for holes is 1.13 eV above the median of 5 series of measurements (whose values span 0.5 eV). This design may miss by another amount.", "this_stack": {"electron_barrier_ev": 2.583, "hole_barrier_ev": 4.387, "r2scan_gap_at_one_k_point_ev": 0.086}, "mean_of_all_stacks": {"electron_barrier_ev": 2.541, "hole_barrier_ev": 4.429, "percent_with_a_gap": 90.0}, "partly_crystallised": false, "strongest_bragg_peak_of_the_cations": 0.164, "mean_atom_of_the_channel_faces": {"bonds_to_insulator_anions": 2.0, "bonds_to_insulator_cations": 0.0, "bonds_along_the_face": 0.0, "share_with_under_four_bonds": 0.062}, "largest_force_left_ev_angstrom": 0.134, "quench_ps": 13.8, "structure_from_learned_potential": {"lattice_angstrom": [[10.99, 0.0, 0.0], [0.0, 10.99, 0.0], [0.0, 0.0, 33.739]], "sites_fractional": [["Si", 0.9814, 0.0378, 0.4058], ["Si", 0.2057, 0.2219, 0.4122], ["Si", 0.98, 0.4799, 0.4084], ["Si", 0.2799, 0.8034, 0.4129], ["Si", 0.5033, 0.9814, 0.4062], ["Si", 0.7725, 0.2813, 0.4044], ["Si", 0.5074, 0.5303, 0.4136], ["Si", 0.7287, 0.7224, 0.4182], ["Ge", 0.1216, 0.3715, 0.3671], ["Si", 0.3736, 0.1278, 0.3728], ["Ge", 0.1148, 0.8858, 0.3727], ["Si", 0.3741, 0.6425, 0.3708], ["Ge", 0.6129, 0.3852, 0.3708], ["Si", 0.8681, 0.1434, 0.3601], ["Ge", 0.6309, 0.8582, 0.3676], ["Si", 0.872, 0.6287, 0.3718], ["Si", 0.0036, 0.2548, 0.3227], ["Ge", 0.2499, 0.0033, 0.328], ["Si", 0.9989, 0.7506, 0.3293], ["Ge", 0.2534, 0.5052, 0.3283], ["Si", 0.4956, 0.2506, 0.3288], ["Ge", 0.7473, 0.9975, 0.3257], ["Si", 0.499, 0.7481, 0.3254], ["Ge", 0.75, 0.5035, 0.3276], ["Si", 0.1236, 0.1264, 0.285], ["Si", 0.3764, 0.3736, 0.285], ["Si", 0.1236, 0.6264, 0.285], ["Si", 0.3764, 0.8736, 0.285], ["Si", 0.6236, 0.1264, 0.285], ["Si", 0.8764, 0.3736, 0.285], ["Si", 0.6236, 0.6264, 0.285], ["Si", 0.8764, 0.8736, 0.285], ["Si", 0.9986, 0.0014, 0.2452], ["Si", 0.2514, 0.2486, 0.2452], ["Si", 0.9986, 0.5014, 0.2452], ["Si", 0.2514, 0.7486, 0.2452], ["Si", 0.4986, 0.0014, 0.2452], ["Si", 0.7514, 0.2486, 0.2452], ["Si", 0.4986, 0.5014, 0.2452], ["Si", 0.7514, 0.7486, 0.2452], ["Ge", 0.1236, 0.3736, 0.2045], ["Si", 0.3764, 0.1264, 0.2045], ["Ge", 0.1236, 0.8736, 0.2045], ["Si", 0.3764, 0.6264, 0.2045], ["Ge", 0.6236, 0.3736, 0.2045], ["Si", 0.8764, 0.1264, 0.2045], ["Ge", 0.6236, 0.8736, 0.2045], ["Si", 0.8764, 0.6264, 0.2045], ["Si", 0.9986, 0.2486, 0.1629], ["Ge", 0.2514, 0.0014, 0.1629], ["Si", 0.9986, 0.7486, 0.1629], ["Ge", 0.2514, 0.5014, 0.1629], ["Si", 0.4986, 0.2486, 0.1629], ["Ge", 0.7514, 0.0014, 0.1629], ["Si", 0.4986, 0.7486, 0.1629], ["Ge", 0.7514, 0.5014, 0.1629], ["Si", 0.1236, 0.1264, 0.1222], ["Si", 0.3764, 0.3736, 0.1222], ["Si", 0.1236, 0.6264, 0.1222], ["Si", 0.3764, 0.8736, 0.1222], ["Si", 0.6236, 0.1264, 0.1222], ["Si", 0.8764, 0.3736, 0.1222], ["Si", 0.6236, 0.6264, 0.1222], ["Si", 0.8764, 0.8736, 0.1222], ["Si", 0.0019, 0.0014, 0.0793], ["Si", 0.2502, 0.2496, 0.0824], ["Si", 0.0009, 0.5006, 0.0848], ["Si", 0.2495, 0.7501, 0.08], ["Si", 0.4921, 0.0059, 0.084], ["Si", 0.7576, 0.2507, 0.0811], ["Si", 0.4964, 0.5011, 0.0825], ["Si", 0.7552, 0.7464, 0.0849], ["Ge", 0.0999, 0.3551, 0.0442], ["Si", 0.3789, 0.1328, 0.0411], ["Ge", 0.1135, 0.8628, 0.0363], ["Si", 0.3751, 0.6203, 0.0399], ["Ge", 0.627, 0.38, 0.0429], ["Si", 0.8955, 0.1442, 0.037], ["Ge", 0.6229, 0.8735, 0.0502], ["Si", 0.8855, 0.6306, 0.0459], ["Si", 0.006, 0.1833, 0.9743], ["Ge", 0.2417, 0.0143, 0.9987], ["Si", 0.9965, 0.7162, 0.9862], ["Ge", 0.2098, 0.5039, 0.0035], ["Si", 0.5221, 0.2419, 0.0005], ["Ge", 0.7271, 0.027, 0.0116], ["Si", 0.5223, 0.7413, 0.0063], ["Ge", 0.8112, 0.4542, 0.0107], ["O", 0.2889, 0.0987, 0.8613], ["Ca", 0.2467, 0.8349, 0.5182], ["Si", 0.8073, 0.1752, 0.7701], ["Si", 0.7385, 0.0656, 0.455], ["O", 0.0824, 0.4787, 0.8993], ["O", 0.55, 0.3844, 0.7101], ["O", 0.7018, 0.7986, 0.9138], ["Si", 0.4945, 0.817, 0.6182], ["Ca", 0.7909, 0.0569, 0.639], ["O", 0.4381, 0.0588, 0.8004], ["O", 0.3604, 0.404, 0.6483], ["O", 0.96, 0.1694, 0.6189], ["O", 0.2553, 0.5105, 0.5907], ["O", 0.0456, 0.8331, 0.5478], ["Ca", 0.9423, 0.4323, 0.7327], ["Si", 0.9855, 0.5549, 0.8742], ["Ca", 0.5138, 0.8618, 0.778], ["O", 0.9425, 0.1066, 0.9389], ["O", 0.5393, 0.9709, 0.9241], ["Ca", 0.3122, 0.1672, 0.7556], ["Si", 0.9915, 0.6327, 0.7867], ["O", 0.046, 0.5058, 0.4499], ["Si", 0.7201, 0.5053, 0.8737], ["O", 0.6251, 0.7774, 0.5968], ["O", 0.1834, 0.418, 0.5208], ["O", 0.2455, 0.4413, 0.9546], ["Si", 0.3066, 0.7619, 0.8675], ["O", 0.9266, 0.1874, 0.5276], ["Si", 0.5422, 0.2102, 0.553], ["Si", 0.4893, 0.9553, 0.6984], ["O", 0.6509, 0.2307, 0.6584], ["Si", 0.4988, 0.4456, 0.7518], ["O", 0.853, 0.5649, 0.779], ["Ca", 0.8011, 0.8826, 0.7305], ["O", 0.7579, 0.0319, 0.8951], ["Si", 0.6736, 0.3129, 0.6963], ["Ca", 0.2384, 0.5567, 0.4624], ["O", 0.6199, 0.1338, 0.992], ["O", 0.412, 0.0826, 0.7001], ["O", 0.2281, 0.7593, 0.4548], ["O", 0.385, 0.3222, 0.8615], ["O", 0.4325, 0.4814, 0.4512], ["O", 0.9534, 0.2199, 0.7574], ["O", 0.943, 0.5922, 0.6781], ["Ca", 0.2711, 0.4887, 0.8052], ["O", 0.4328, 0.3385, 0.777], ["O", 0.0891, 0.6011, 0.9861], ["Si", 0.9061, 0.0545, 0.8954], ["O", 0.049, 0.5905, 0.5576], ["O", 0.6091, 0.0144, 0.4394], ["O", 0.2704, 0.6373, 0.5268], ["Si", 0.8389, 0.5104, 0.6541], ["O", 0.0861, 0.1312, 0.4252], ["Si", 0.4156, 0.9013, 0.9385], ["Ca", 0.4394, 0.2079, 0.6471], ["O", 0.6902, 0.1891, 0.5616], ["Ca", 0.5602, 0.263, 0.8263], ["O", 0.709, 0.5652, 0.918], ["Si", 0.9964, 0.2952, 0.6375], ["Si", 0.7091, 0.6062, 0.7902], ["O", 0.9745, 0.7759, 0.7858], ["O", 0.4368, 0.6951, 0.6364], ["Ca", 0.0366, 0.3174, 0.4852], ["O", 0.0385, 0.5715, 0.83], ["O", 0.7031, 0.6068, 0.8389], ["O", 0.7388, 0.2099, 0.4458], ["Ca", 0.3348, 0.6641, 0.6967], ["O", 0.9677, 0.92, 0.8875], ["O", 0.1697, 0.5467, 0.6623], ["O", 0.0505, 0.7233, 0.621], ["O", 0.7306, 0.2343, 0.7326], ["O", 0.4644, 0.1159, 0.5843], ["O", 0.3052, 0.9915, 0.9498], ["Si", 0.1362, 0.3764, 0.9292], ["O", 0.2011, 0.0146, 0.7945], ["O", 0.4075, 0.8798, 0.5839], ["O", 0.8798, 0.3725, 0.4217], ["O", 0.0814, 0.5552, 0.7586], ["O", 0.7717, 0.2557, 0.8078], ["O", 0.5218, 0.9241, 0.6511], ["Ca", 0.4524, 0.4291, 0.9123], ["O", 0.7963, 0.8394, 0.6502], ["O", 0.6766, 0.7356, 0.772], ["O", 0.871, 0.0097, 0.439], ["O", 0.8528, 0.7302, 0.5778], ["Ca", 0.0054, 0.9669, 0.811], ["O", 0.1382, 0.1333, 0.9862], ["O", 0.9554, 0.6851, 0.8926], ["O", 0.1382, 0.7612, 0.6911], ["Si", 0.2293, 0.4431, 0.633], ["O", 0.4414, 0.8346, 0.9807], ["Si", 0.6843, 0.9422, 0.9247], ["O", 0.1644, 0.7948, 0.8787], ["O", 0.8203, 0.0317, 0.7773], ["Ca", 0.9646, 0.3025, 0.8312], ["O", 0.1781, 0.2969, 0.8237], ["Si", 0.26, 0.2457, 0.8605], ["Si", 0.758, 0.7461, 0.6167], ["Ca", 0.0531, 0.057, 0.5709], ["Ca", 0.3847, 0.3311, 0.4965], ["O", 0.4009, 0.5534, 0.7475], ["Ca", 0.2189, 0.9599, 0.685], ["Si", 0.04, 0.8026, 0.9036], ["O", 0.3936, 0.8535, 0.7161], ["O", 0.232, 0.2868, 0.4538], ["Si", 0.8043, 0.1167, 0.5412], ["O", 0.2526, 0.0229, 0.5478], ["O", 0.7766, 0.7734, 0.4593], ["O", 0.7466, 0.0391, 0.5023], ["O", 0.3522, 0.8674, 0.8355], ["O", 0.8597, 0.6907, 0.9658], ["O", 0.7716, 0.4315, 0.689], ["O", 0.8426, 0.0037, 0.5698], ["Si", 0.0024, 0.156, 0.7136], ["O", 0.6199, 0.6214, 0.4262], ["O", 0.0545, 0.8071, 0.9513], ["Si", 0.7287, 0.6872, 0.9438], ["O", 0.7452, 0.6003, 0.6318], ["O", 0.6237, 0.6733, 0.9785], ["O", 0.0278, 0.3217, 0.957], ["O", 0.5039, 0.182, 0.5089], ["O", 0.8666, 0.465, 0.8707], ["O", 0.1884, 0.2677, 0.9027], ["O", 0.9548, 0.1286, 0.8586], ["O", 0.3271, 0.6278, 0.852], ["Si", 0.3459, 0.02, 0.5846], ["Si", 0.1869, 0.5377, 0.5481], ["O", 0.91, 0.4135, 0.6265], ["O", 0.1431, 0.1232, 0.717], ["O", 0.6243, 0.3987, 0.8727], ["O", 0.3928, 0.8972, 0.4255], ["O", 0.6102, 0.9514, 0.7246], ["O", 0.3829, 0.7928, 0.908], ["O", 0.1354, 0.3324, 0.6263], ["Si", 0.0041, 0.7209, 0.5754], ["Ca", 0.8304, 0.8485, 0.5177], ["Si", 0.3169, 0.0102, 0.8234], ["O", 0.2743, 0.0452, 0.6256], ["Si", 0.073, 0.6627, 0.6643], ["O", 0.9904, 0.2847, 0.6864], ["O", 0.6218, 0.4933, 0.7757], ["O", 0.4997, 0.346, 0.5666], ["Ca", 0.4728, 0.5138, 0.6013], ["O", 0.9128, 0.0518, 0.6983], ["O", 0.4747, 0.3132, 0.9635], ["O", 0.7524, 0.9455, 0.9673]]}, "structure_after_r2scan": {"lattice_angstrom": [[10.99, 0.0, 0.0], [0.0, 10.99, 0.0], [0.0, 0.0, 33.739]], "sites_fractional": [["Si", 0.9819, 0.0336, 0.4032], ["Si", 0.2059, 0.2163, 0.4091], ["Si", 0.9782, 0.4729, 0.4076], ["Si", 0.2778, 0.7953, 0.4096], ["Si", 0.5002, 0.9761, 0.4047], ["Si", 0.7711, 0.2741, 0.4027], ["Si", 0.5073, 0.5266, 0.4107], ["Si", 0.7283, 0.7181, 0.4145], ["Ge", 0.1209, 0.3685, 0.3661], ["Si", 0.3744, 0.1247, 0.372], ["Ge", 0.1128, 0.8811, 0.3714], ["Si", 0.374, 0.6389, 0.3687], ["Ge", 0.6122, 0.3795, 0.37], ["Si", 0.8679, 0.1398, 0.3585], ["Ge", 0.6299, 0.8566, 0.3663], ["Si", 0.8737, 0.6241, 0.3712], ["Si", 0.002, 0.2534, 0.3218], ["Ge", 0.2486, 0.0015, 0.3275], ["Si", 0.9972, 0.7476, 0.3283], ["Ge", 0.2523, 0.5033, 0.3272], ["Si", 0.4947, 0.2483, 0.3278], ["Ge", 0.7461, 0.9957, 0.3246], ["Si", 0.4983, 0.7469, 0.3243], ["Ge", 0.7495, 0.5008, 0.3272], ["Si", 0.1236, 0.1264, 0.285], ["Si", 0.3764, 0.3736, 0.285], ["Si", 0.1236, 0.6264, 0.285], ["Si", 0.3764, 0.8736, 0.285], ["Si", 0.6236, 0.1264, 0.285], ["Si", 0.8764, 0.3736, 0.285], ["Si", 0.6236, 0.6264, 0.285], ["Si", 0.8764, 0.8736, 0.285], ["Si", 0.9986, 0.0014, 0.2452], ["Si", 0.2514, 0.2486, 0.2452], ["Si", 0.9986, 0.5014, 0.2452], ["Si", 0.2514, 0.7486, 0.2452], ["Si", 0.4986, 0.0014, 0.2452], ["Si", 0.7514, 0.2486, 0.2452], ["Si", 0.4986, 0.5014, 0.2452], ["Si", 0.7514, 0.7486, 0.2452], ["Ge", 0.1236, 0.3736, 0.2045], ["Si", 0.3764, 0.1264, 0.2045], ["Ge", 0.1236, 0.8736, 0.2045], ["Si", 0.3764, 0.6264, 0.2045], ["Ge", 0.6236, 0.3736, 0.2045], ["Si", 0.8764, 0.1264, 0.2045], ["Ge", 0.6236, 0.8736, 0.2045], ["Si", 0.8764, 0.6264, 0.2045], ["Si", 0.9986, 0.2486, 0.1629], ["Ge", 0.2514, 0.0014, 0.1629], ["Si", 0.9986, 0.7486, 0.1629], ["Ge", 0.2514, 0.5014, 0.1629], ["Si", 0.4986, 0.2486, 0.1629], ["Ge", 0.7514, 0.0014, 0.1629], ["Si", 0.4986, 0.7486, 0.1629], ["Ge", 0.7514, 0.5014, 0.1629], ["Si", 0.1236, 0.1264, 0.1222], ["Si", 0.3764, 0.3736, 0.1222], ["Si", 0.1236, 0.6264, 0.1222], ["Si", 0.3764, 0.8736, 0.1222], ["Si", 0.6236, 0.1264, 0.1222], ["Si", 0.8764, 0.3736, 0.1222], ["Si", 0.6236, 0.6264, 0.1222], ["Si", 0.8764, 0.8736, 0.1222], ["Si", 0.0052, 0.9966, 0.0784], ["Si", 0.25, 0.2458, 0.0814], ["Si", 0.9978, 0.5037, 0.0844], ["Si", 0.2501, 0.7472, 0.0788], ["Si", 0.4923, 0.0044, 0.0835], ["Si", 0.7608, 0.2458, 0.0809], ["Si", 0.5003, 0.4971, 0.0815], ["Si", 0.7528, 0.7488, 0.0846], ["Ge", 0.1039, 0.3651, 0.044], ["Si", 0.3812, 0.1322, 0.0396], ["Ge", 0.1159, 0.8585, 0.0331], ["Si", 0.3769, 0.6155, 0.0385], ["Ge", 0.6337, 0.3761, 0.0415], ["Si", 0.8939, 0.1338, 0.0356], ["Ge", 0.6196, 0.8704, 0.048], ["Si", 0.8877, 0.6403, 0.0447], ["Si", 0.0051, 0.1713, 0.9726], ["Ge", 0.246, 0.0116, 0.9975], ["Si", 0.9968, 0.7129, 0.9846], ["Ge", 0.2108, 0.5039, 0.0003], ["Si", 0.5267, 0.2376, 0.9994], ["Ge", 0.7254, 0.0209, 0.0095], ["Si", 0.5226, 0.7352, 0.0038], ["Ge", 0.8296, 0.4505, 0.0178], ["O", 0.2888, 0.085, 0.8574], ["Ca", 0.244, 0.8191, 0.5136], ["Si", 0.8146, 0.1648, 0.7666], ["Si", 0.7384, 0.0558, 0.4528], ["O", 0.0828, 0.4626, 0.8963], ["O", 0.5546, 0.3724, 0.7052], ["O", 0.7012, 0.791, 0.9113], ["Si", 0.4951, 0.7983, 0.618], ["Ca", 0.7951, 0.0465, 0.6341], ["O", 0.4416, 0.0457, 0.7972], ["O", 0.3552, 0.3878, 0.6491], ["O", 0.9618, 0.1609, 0.6134], ["O", 0.272, 0.4996, 0.588], ["O", 0.0459, 0.8108, 0.5432], ["Ca", 0.955, 0.424, 0.7289], ["Si", 0.988, 0.5415, 0.8714], ["Ca", 0.5204, 0.8495, 0.776], ["O", 0.9457, 0.092, 0.9366], ["O", 0.5399, 0.9662, 0.9206], ["Ca", 0.3196, 0.1576, 0.7523], ["Si", 0.0036, 0.6205, 0.7842], ["O", 0.0432, 0.4952, 0.4497], ["Si", 0.7215, 0.4975, 0.87], ["O", 0.6242, 0.7595, 0.5953], ["O", 0.1921, 0.4017, 0.5196], ["O", 0.2437, 0.4304, 0.9524], ["Si", 0.3064, 0.7534, 0.8645], ["O", 0.9308, 0.1724, 0.5247], ["Si", 0.5523, 0.1949, 0.5576], ["Si", 0.4905, 0.9431, 0.6963], ["O", 0.6582, 0.2125, 0.656], ["Si", 0.5095, 0.4336, 0.7482], ["O", 0.8644, 0.5565, 0.7743], ["Ca", 0.8046, 0.8745, 0.7261], ["O", 0.7591, 0.0225, 0.8922], ["Si", 0.6784, 0.2969, 0.6936], ["Ca", 0.2376, 0.5452, 0.459], ["O", 0.622, 0.1288, 0.9885], ["O", 0.4147, 0.0708, 0.6964], ["O", 0.2255, 0.7464, 0.451], ["O", 0.3876, 0.3084, 0.8584], ["O", 0.4341, 0.4744, 0.4484], ["O", 0.956, 0.2142, 0.7514], ["O", 0.9448, 0.5798, 0.6744], ["Ca", 0.2827, 0.4734, 0.8048], ["O", 0.4483, 0.3251, 0.774], ["O", 0.0912, 0.5979, 0.9811], ["Si", 0.9078, 0.0422, 0.893], ["O", 0.0562, 0.5703, 0.5574], ["O", 0.6053, 0.0071, 0.4386], ["O", 0.2691, 0.6239, 0.5223], ["Si", 0.8406, 0.4961, 0.6513], ["O", 0.0879, 0.1249, 0.4227], ["Si", 0.4158, 0.8975, 0.9357], ["Ca", 0.445, 0.1965, 0.6429], ["O", 0.6999, 0.1626, 0.5637], ["Ca", 0.5663, 0.2456, 0.8246], ["O", 0.7069, 0.5597, 0.9136], ["Si", 0.9986, 0.287, 0.6319], ["Si", 0.7206, 0.5967, 0.7853], ["O", 0.9901, 0.7637, 0.7844], ["O", 0.4409, 0.6781, 0.6385], ["Ca", 0.0405, 0.3075, 0.4842], ["O", 0.0427, 0.553, 0.8271], ["O", 0.7094, 0.5955, 0.8338], ["O", 0.7372, 0.2003, 0.4437], ["Ca", 0.3293, 0.6531, 0.698], ["O", 0.9655, 0.907, 0.8832], ["O", 0.1698, 0.5374, 0.6578], ["O", 0.0511, 0.7156, 0.6179], ["O", 0.7293, 0.2175, 0.7303], ["O", 0.4708, 0.0868, 0.5818], ["O", 0.3072, 0.9884, 0.9479], ["Si", 0.1361, 0.3628, 0.9274], ["O", 0.2048, 0.0059, 0.7894], ["O", 0.4052, 0.8559, 0.5839], ["O", 0.8759, 0.3673, 0.4196], ["O", 0.0943, 0.545, 0.7555], ["O", 0.7795, 0.2432, 0.8047], ["O", 0.523, 0.9085, 0.6494], ["Ca", 0.4565, 0.4169, 0.9098], ["O", 0.7995, 0.8262, 0.6464], ["O", 0.6879, 0.7271, 0.7675], ["O", 0.8714, 0.0022, 0.4361], ["O", 0.8535, 0.7095, 0.575], ["Ca", 0.0105, 0.9538, 0.8093], ["O", 0.1395, 0.1276, 0.9841], ["O", 0.9582, 0.6726, 0.8888], ["O", 0.1366, 0.7507, 0.6882], ["Si", 0.2323, 0.4332, 0.6294], ["O", 0.4428, 0.8249, 0.9765], ["Si", 0.6844, 0.9345, 0.9225], ["O", 0.1636, 0.7854, 0.875], ["O", 0.8325, 0.0214, 0.7728], ["Ca", 0.9691, 0.292, 0.8302], ["O", 0.1813, 0.2846, 0.8211], ["Si", 0.2619, 0.2325, 0.8581], ["Si", 0.7592, 0.7305, 0.614], ["Ca", 0.0617, 0.0416, 0.569], ["Ca", 0.3857, 0.321, 0.4916], ["O", 0.409, 0.5394, 0.7454], ["Ca", 0.2198, 0.9502, 0.6829], ["Si", 0.0394, 0.7917, 0.9005], ["O", 0.3942, 0.843, 0.7144], ["O", 0.2325, 0.2804, 0.4511], ["Si", 0.8115, 0.0986, 0.539], ["O", 0.2589, 0.0023, 0.5446], ["O", 0.7764, 0.7688, 0.4558], ["O", 0.7489, 0.0269, 0.5], ["O", 0.3493, 0.8539, 0.8303], ["O", 0.8608, 0.6813, 0.9622], ["O", 0.7783, 0.4138, 0.6862], ["O", 0.8551, 0.9833, 0.5656], ["Si", 0.0086, 0.1489, 0.7087], ["O", 0.6194, 0.6176, 0.4232], ["O", 0.0511, 0.802, 0.9478], ["Si", 0.7289, 0.6787, 0.9413], ["O", 0.743, 0.5854, 0.6304], ["O", 0.6238, 0.6661, 0.9759], ["O", 0.0248, 0.3093, 0.954], ["O", 0.5167, 0.1963, 0.5124], ["O", 0.867, 0.4541, 0.8676], ["O", 0.1912, 0.2556, 0.9004], ["O", 0.9579, 0.1164, 0.8562], ["O", 0.3294, 0.6181, 0.8501], ["Si", 0.3484, 0.9973, 0.5825], ["Si", 0.1958, 0.5229, 0.5463], ["O", 0.9089, 0.4035, 0.6216], ["O", 0.1499, 0.1191, 0.7128], ["O", 0.6252, 0.391, 0.8679], ["O", 0.3889, 0.8908, 0.4228], ["O", 0.6119, 0.9392, 0.7224], ["O", 0.3823, 0.7928, 0.9039], ["O", 0.1352, 0.3276, 0.6187], ["Si", 0.0056, 0.7022, 0.5725], ["Ca", 0.8383, 0.8337, 0.5135], ["Si", 0.3181, 0.9979, 0.8192], ["O", 0.2712, 0.0289, 0.6219], ["Si", 0.0735, 0.6528, 0.6608], ["O", 0.9981, 0.2767, 0.6808], ["O", 0.6364, 0.4849, 0.7684], ["O", 0.5183, 0.3154, 0.5831], ["Ca", 0.4956, 0.4931, 0.6118], ["O", 0.9219, 0.0431, 0.6925], ["O", 0.4816, 0.311, 0.9621], ["O", 0.751, 0.9386, 0.9649]]}, "definitions": "The barrier for holes is the channel's valence edge less the insulator's, and that for electrons is the insulator's conduction edge less the channel's. By our own rule, the glass's valence edge passes over one filled level for every 20 anions, which in oxides usually puts it 0.2 to 0.7 eV under the highest, and with nitrogen can put it further. Its conduction edge passes over up to as many empty levels that are spread over fewer than ten atoms.", "run_times": ["r²SCAN and HSE06 on the channel's crystal in our DFT code (8 atoms): 120 s on 16 vCPUs (Intel Xeon).", "melt, quench and vibrations of the glass with PET-MAD, 6 runs (117 atoms): 1,856 to 2,880 s each on 4 vCPUs (AMD EPYC).", "r²SCAN relaxation of the glass in our DFT code, 6 runs (117 atoms): 149 to 402 s each on 16 vCPUs (AMD EPYC).", "levels of the glass in our DFT code, once with HSE06 and twice with dielectric-dependent PBE0, 6 runs (117 atoms): 276 to 575 s each on 16 vCPUs (AMD EPYC).", "melt and quench of the insulator on the channel with PET-MAD, 10 runs (234 atoms): 1,043 to 1,129 s each on 16 vCPUs (AMD EPYC).", "r²SCAN relaxation of the stack in our DFT code, 10 runs (234 atoms): 159 to 394 s each on 16 vCPUs (AMD EPYC, Intel Xeon)."]}